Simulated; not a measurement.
{"formula": "CaMn(BO3)2", "space_group": "R-3", "property": "band gap and magnetic moments under pressure", "method": {"name": "r²SCAN+U (U = 1.7 eV on Mn), from cells of slightly less and more volume with the shape and atoms relaxed, at 0 K", "program": "dft", "known_error": "In our tests of r²SCAN on nine mostly stiff crystals without moments, the gap's dE/d ln V was on average 1.0 eV from the measured one and its dE/dP 7 meV per GPa, though a soft crystal's error per GPa can be many times that, and those tests say nothing of a magnet's slopes."}, "notes": ["The remaining notes are on the crystal's structure and ground state.", "In our tests on oxides, the gap in r²SCAN with a U missed measured ones by 0.5 eV on average, and was about as often too wide as too narrow.", "r²SCAN+U can choose the wrong magnetic order, or give one to a crystal that really has none."], "structure": {"cell": {"a": 4.718, "c": 15.636}, "sites": [["Ca", "3a", 0, 0, 0], ["Mn", "3b", 0, 0, 0.5], ["B", "6c", 0, 0, 0.2333], ["O", "18f", 0.0226, 0.4005, 0.9044]], "relaxed_in": "r²SCAN+U (U = 1.7 eV on Mn)", "starting_structure": "a calculated one from the Open Quantum Materials Database"}, "values": {"gap_slope_with_pressure_meV_per_GPa": 34.8, "gap_slope_with_log_volume_eV": -4.47, "least_direct_gap_slope_with_log_volume_eV": -4.69, "log_moment_slope_with_log_volume": 0.39, "hydrostatic_bulk_modulus_GPa": 128}, "ground_state": {"method": "r²SCAN+U", "program": "dft", "energy_above_hull_meV_per_atom": 11, "band_gap_eV": 2.6, "magnetic_order": "antiferromagnetic"}, "notes_on_the_results": {"notes": ["With 2% less and more volume (steps of 0.02 in ln V), and the shape and atoms relaxed, in the same magnetic order, the pressure changes by +2.68 and −2.45 GPa, which is a bulk modulus of 128 GPa. Each 1% of volume changes a by 0.19% and c by 0.62%.", "The r²SCAN+U gap changes by +89 meV when squeezed and by −90 meV when stretched, so dE/d ln V is −4.47 eV and dE/dP is 34.8 meV per GPa.", "The least direct gap changes by +93 meV when squeezed and by −94 meV when stretched, so its dE/d ln V is −4.69 eV and its dE/dP is 36.5 meV per GPa.", "The integral of the spin density's size, which is 0.35 μB per atom, changes by −0.76% when squeezed and by +0.82% when stretched, so d ln m/d ln V is 0.39."]}, "run_times": {"this_property": ["r²SCAN+U relaxation in a fixed cell, 5 runs (20 atoms, 242 k-points, spin-polarised): from 8 s (1 step) to 24 s (5 steps) on 16 vCPUs (AMD EPYC), summing to 87 s.", "r²SCAN+U single point with band energies, 3 runs (20 atoms, 242 k-points, bands at 30 k-points, spin-polarised): 12 to 15 s each on 16 vCPUs (AMD EPYC), summing to 40 s.", "Together these used 34 vCPU-minutes."]}}